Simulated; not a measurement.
{"formula": "Co5RhTe12", "space_group": "C2/m", "property": "Bader charges", "method": {"name": "r²SCAN+rVV10, with Bader's analysis of the density", "program": "our DFT code", "known_error": "In our tests on over 100 crystals, our DFT code's and VASP's mean charges of an element differed by 0.01 e in the median, and by about 0.3 e at most, in perchlorates, where our DFT code's match a calculation with all the electrons."}, "notes": ["Sites are numbered by element in the order of the structure's list, and are given only where an element's atoms differ by 0.05 e or more.", "A Bader charge is not an oxidation state: in a salt it's usually smaller, and in an alloy it also counts how the atoms share the space.", "Our own script averages the atoms' charges, and gives any maximum of the density on a bond between two like atoms of a non-metal or metalloid to those atoms.", "Electrons between the atoms, as in an electride, count as an atom's unless the density has a maximum there.", "The values leave out spin–orbit coupling."], "structure": {"cell": {"a": 6.477, "b": 11.2, "c": 11.779, "beta": 100.57}, "sites": [["Co", "2a", 0, 0, 0], ["Co", "4g", 0, 0.3321, 0], ["Co", "4h", 0, 0.1666, 0.5], ["Rh", "2d", 0, 0.5, 0.5], ["Te", "4i", 0.1149, 0, 0.3805], ["Te", "4i", 0.2951, 0, 0.8852], ["Te", "8j", 0.133, 0.3274, 0.3805], ["Te", "8j", 0.206, 0.1664, 0.1159]], "relaxed_in": "r²SCAN+rVV10", "starting_structure": "a calculated one from the Alexandria database"}, "values": {"mean_charges_e": {"Co": 0.1, "Rh": -0.26, "Te": -0.02}, "charges_of_unlike_sites_e": {"Te1": 0.02, "Te2": -0.06, "Te3": 0.02, "Te4": -0.05}, "mean_basin_volumes_Å3": {"Co": 12.0, "Rh": 17.4, "Te": 28.6}}, "ground_state": {"method": "r²SCAN+rVV10", "program": "our DFT code", "energy_above_hull_meV_per_atom": 42, "magnetic_order": "none"}, "run_times": {"this_property": ["Our DFT code, r²SCAN+rVV10 single point with Bader charges (18 atoms, 252 k-points): 48 s on 16 vCPUs (Intel Xeon)."]}}